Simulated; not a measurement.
{"material": "amorphous SiO₂/largely crystalline HfO₂ with an oxide layer of 75% Ag and 25% Sr", "family": "dipole layers between amorphous silica and largely crystalline hafnia", "design": {"dopant": "Ag", "codopant": "Sr", "share": 25}, "added_cations_1e14_per_cm2": {"Ag": 5.44, "Sr": 1.81}, "method": "Learned potentials made this structure. NEP89 quenched the two films, and PET-MAD relaxed them, and then, with every mass set to 25 u, melted the middle of the stack at 5000 K, held it at 3200 K for 4.5 ps, cooled it to 1400 K in 9 ps and then to 100 K, and relaxed it. r²SCAN at 500 eV (PAW, Γ point, dipole correction) then relaxed it for up to 12 steps, towards 0.12 eV/Å. Atoms tagged 0 stayed where the potentials put them, and those tagged 2 moved as one body. The undoped stacks' and crystalline oxides' values were calculated beforehand in the DFT code, with the same PAW files. A threshold shift is the vacuum step of a blank, which is the same stack with a layer of HfO₂, less this stack's.", "check_against_measurements": "This method missed its check: for six elements, differences between mean shifts were 0.32 V off, where 0.25 was allowed and predicting no change gives 0.44. That supports a large change's direction, and not its size. The other quantities are unchecked. No measured shift was compared for Ag. Measured with Sr alone, in other stacks: the most negative of five caps of unknown dose (Kirsch et al., Applied Physics Letters, 2008), whose shifts were 0.25 to 0.6 V in size (Sivasubramani et al., VLSI Symposium 2007).", "limits": "There is no silicon channel, gate metal or fixed charge, and the layer was put at the interface by hand. The potentials have no explicit long-range electrostatics. PET-MAD's energies favour large dipoles more than r²SCAN's do, so it probably exaggerates differences between layers. The slab's free faces can set its gap. The melt's height is fixed by an assumed volume for each oxide, which the added thickness mostly repeats.", "note": "This is one small glass. Its step scatters from glass to glass by 0.6 to 1.2 V, depending on the layer, so only the mean of many is a prediction. A state's shares are as the DFT code divides it among the atoms, and another division would give other shares.", "zero_of_the_shifts": "The blank only adds HfO₂ to HfO₂, which should shift nothing, yet its vacuum step lies 0.26 ± 0.05 V from that of the stack with no layer, for an unknown cause. So the zero of these shifts is unsure by about that much, and those from the blank were mostly more negative than the measured ones.", "threshold_shift_of_all_cells_V": {"mean": -1.051, "standard_error": 0.075, "cells": 123, "mean_from_the_stack_with_no_layer": -0.787}, "r2SCAN": {"vacuum_step_hafnia_less_silica_eV": 0.464, "slab_gap_eV": 1.908, "highest_filled_state_shares": {"O": 0.54, "Si": 0.0, "Hf": 0.03, "Sr": 0.0, "Ag": 0.42}, "lowest_empty_state_shares": {"O": 0.37, "Si": 0.02, "Hf": 0.05, "Sr": 0.01, "Ag": 0.55}, "threshold_shift_V": -1.73, "largest_force_left_eV_per_angstrom": 0.168, "dopants": {"Ag": {"effective_coordination_number": 3.33, "oxygen_bond_angstrom": 2.347, "share_of_its_oxygens_on_Si": 0.65, "share_of_its_oxygens_on_Hf": 0.47}, "Sr": {"effective_coordination_number": 5.39, "oxygen_bond_angstrom": 2.531, "share_of_its_oxygens_on_Si": 0.45, "share_of_its_oxygens_on_Hf": 0.64}}, "Si_O_Si_bridges": 46, "oxygens_on_one_Si": 6, "O_O_bonds": 0}, "structure_from_the_learned_potentials": {"cell_angstrom": [10.5, 10.5, 29.0], "elements": "O O Si O O O O O O Si Si O Si Si Si O O O Si O O O Si O O O Si Si O O Si O O O Si O Si O O Si O O O O O Si O Si O Si Si O O Si Si Si O O O O O Si O O O O Si Si O O O O Hf O O Hf Hf O O Hf O O O Hf O O O O O O O O O Hf O O O Hf Hf O O Hf O Hf O O Hf O Hf O Hf O O O Hf O Hf Hf O O O O O Hf Hf O Hf Hf Hf Hf O O O O O O Hf O O O O Hf O O Sr O O Ag O Sr O Ag Ag O Ag Ag Ag", "tags": "0111101110000010111110111110000101101110001000100110001101101110110101012112212111112221121122221122211112222121211112222211211211111122112222221111111111111", "positions_angstrom": [[4.499, 5.243, 8.258], [1.933, 2.656, 9.981], [6.78, 2.42, 14.076], [6.424, 6.392, 15.552], [3.275, 9.641, 9.807], [5.368, 9.921, 8.088], [8.35, 2.098, 14.067], [6.438, 7.793, 12.662], [10.346, 7.133, 10.225], [0.792, 3.009, 8.909], [7.914, 2.068, 6.635], [8.447, 5.785, 8.768], [2.76, 0.124, 5.894], [0.438, 2.083, 6.124], [9.092, 6.039, 10.22], [2.792, 8.955, 5.481], [1.415, 6.32, 12.175], [4.036, 8.828, 12.048], [0.444, 7.544, 11.744], [8.076, 5.863, 13.634], [1.379, 8.877, 11.59], [0.823, 3.657, 5.74], [4.991, 7.454, 11.929], [6.052, 1.346, 10.076], [8.094, 8.438, 15.062], [7.969, 2.821, 11.214], [1.828, 2.299, 11.575], [3.788, 9.513, 8.282], [1.086, 4.467, 8.19], [6.609, 2.054, 5.63], [2.963, 7.455, 6.312], [5.196, 6.767, 10.43], [4.731, 3.863, 6.004], [5.948, 2.381, 12.604], [4.676, 5.254, 9.948], [4.02, 1.155, 5.476], [2.733, 5.313, 12.517], [9.565, 7.784, 12.636], [7.903, 6.64, 11.088], [8.201, 5.135, 7.311], [9.337, 1.757, 5.881], [6.716, 5.608, 6.742], [9.826, 2.846, 9.511], [8.079, 3.522, 7.339], [2.84, 0.066, 7.514], [6.01, 0.874, 8.504], [5.656, 4.006, 10.417], [5.057, 2.26, 6.162], [9.622, 5.495, 6.541], [9.512, 3.178, 11.054], [6.362, 2.648, 11.053], [3.342, 8.028, 7.789], [1.396, 0.926, 5.434], [5.08, 5.308, 6.729], [2.795, 9.69, 11.354], [7.432, 5.22, 15.002], [7.493, 1.018, 7.825], [2.579, 3.467, 12.434], [6.449, 3.966, 14.611], [1.676, 6.366, 6.328], [3.229, 5.154, 10.722], [6.912, 7.909, 16.047], [9.706, 4.792, 11.068], [4.261, 6.503, 5.931], [2.464, 0.77, 11.784], [8.645, 4.726, 15.957], [0.707, 5.04, 6.678], [7.98, 7.128, 12.64], [0.707, 1.94, 7.706], [2.532, 5.216, 14.171], [5.08, 1.998, 7.775], [3.368, 0.584, 15.068], [8.936, 4.687, 22.027], [5.488, 10.17, 19.885], [7.498, 10.36, 17.733], [3.685, 2.1, 23.132], [7.185, 2.101, 23.134], [1.493, 3.02, 16.189], [5.434, 6.049, 23.507], [1.972, 8.671, 17.949], [1.992, 10.161, 19.878], [5.372, 4.909, 19.95], [0.188, 5.123, 17.786], [8.973, 9.021, 18.323], [0.181, 8.823, 21.751], [8.937, 3.244, 23.556], [3.684, 8.822, 21.748], [1.821, 4.913, 19.846], [7.451, 2.577, 18.318], [3.688, 6.101, 21.549], [3.547, 10.012, 17.772], [5.57, 8.815, 15.902], [7.179, 8.821, 21.749], [8.929, 9.935, 22.034], [7.182, 6.102, 21.549], [8.93, 0.801, 23.507], [3.211, 7.118, 17.552], [0.166, 6.396, 19.456], [5.432, 9.939, 22.037], [7.189, 3.572, 21.741], [1.934, 3.242, 23.55], [0.416, 0.983, 19.434], [4.664, 1.814, 17.532], [5.516, 3.548, 18.439], [6.942, 5.034, 17.991], [0.185, 6.103, 21.547], [5.437, 4.689, 22.026], [5.433, 0.804, 23.513], [0.181, 7.346, 23.137], [10.246, 2.657, 18.529], [3.683, 7.347, 23.137], [0.183, 10.269, 17.882], [8.929, 8.49, 23.561], [8.944, 4.99, 19.792], [8.816, 4.074, 17.98], [7.513, 7.689, 17.561], [6.998, 6.502, 19.415], [0.183, 2.099, 23.131], [1.932, 6.047, 23.503], [3.687, 3.571, 21.739], [1.933, 0.8, 23.504], [0.181, 0.852, 21.548], [8.796, 7.614, 19.77], [7.041, 0.89, 19.415], [7.179, 7.346, 23.138], [3.672, 4.436, 17.935], [1.695, 3.703, 18.075], [1.932, 9.934, 22.032], [4.808, 0.214, 16.234], [3.633, 6.229, 19.315], [1.704, 8.568, 15.889], [2.185, 2.089, 19.172], [5.386, 2.195, 19.881], [8.956, 10.456, 19.887], [3.69, 0.852, 21.55], [1.932, 8.49, 23.56], [3.824, 0.801, 19.356], [0.05, 7.757, 17.939], [7.18, 0.852, 21.55], [0.185, 3.572, 21.737], [5.43, 8.493, 23.566], [1.936, 4.686, 22.026], [8.933, 6.049, 23.505], [5.435, 3.246, 23.552], [3.517, 2.992, 14.841], [5.969, 1.451, 15.062], [4.147, 6.325, 12.763], [0.639, 5.486, 15.422], [5.286, 7.373, 19.417], [3.653, 7.234, 15.231], [1.934, 7.45, 19.671], [8.447, 0.31, 15.579], [10.201, 8.388, 15.344], [0.193, 2.424, 11.924], [2.005, 6.541, 9.334], [10.17, 2.639, 15.125], [1.241, 0.389, 15.74]]}, "structure_after_r2SCAN": {"cell_angstrom": [10.5, 10.5, 29.0], "elements": "O O Si O O O O O O Si Si O Si Si Si O O O Si O O O Si O O O Si Si O O Si O O O Si O Si O O Si O O O O O Si O Si O Si Si O O Si Si Si O O O O O Si O O O O Si Si O O O O Hf O O Hf Hf O O Hf O O O Hf O O O O O O O O O Hf O O O Hf Hf O O Hf O Hf O O Hf O Hf O Hf O O O Hf O Hf Hf O O O O O Hf Hf O Hf Hf Hf Hf O O O O O O Hf O O O O Hf O O Sr O O Ag O Sr O Ag Ag O Ag Ag Ag", "tags": "0111101110000010111110111110000101101110001000100110001101101110110101012112212111112221121122221122211112222121211112222211211211111122112222221111111111111", "positions_angstrom": [[4.499, 5.243, 8.258], [1.924, 2.589, 9.952], [6.754, 2.295, 13.915], [6.164, 6.234, 15.226], [3.274, 9.651, 9.802], [5.368, 9.921, 8.088], [8.338, 2.228, 13.743], [6.245, 7.77, 12.587], [10.304, 7.13, 10.155], [0.792, 3.009, 8.909], [7.914, 2.068, 6.635], [8.447, 5.785, 8.768], [2.76, 0.124, 5.894], [0.438, 2.083, 6.124], [8.982, 6.132, 10.253], [2.792, 8.955, 5.481], [1.447, 6.306, 11.977], [3.85, 8.708, 12.045], [0.407, 7.505, 11.666], [7.773, 5.617, 13.306], [1.275, 8.883, 11.506], [0.823, 3.657, 5.74], [4.872, 7.382, 11.865], [6.003, 1.307, 10.058], [7.893, 8.01, 14.365], [7.922, 2.776, 11.079], [1.782, 2.269, 11.549], [3.788, 9.513, 8.282], [1.086, 4.467, 8.19], [6.609, 2.054, 5.63], [2.963, 7.455, 6.312], [5.083, 6.75, 10.352], [4.731, 3.863, 6.004], [5.872, 2.312, 12.501], [4.629, 5.217, 9.919], [4.02, 1.155, 5.476], [2.676, 5.242, 12.406], [9.624, 7.61, 12.66], [7.874, 6.89, 11.092], [8.201, 5.135, 7.311], [9.337, 1.757, 5.881], [6.716, 5.608, 6.742], [9.824, 2.936, 9.493], [8.079, 3.522, 7.339], [2.84, 0.066, 7.514], [6.01, 0.874, 8.504], [5.633, 3.99, 10.366], [5.057, 2.26, 6.162], [9.622, 5.495, 6.541], [9.445, 3.234, 11.033], [6.323, 2.631, 10.987], [3.342, 8.028, 7.789], [1.396, 0.926, 5.434], [5.08, 5.308, 6.729], [2.706, 9.661, 11.326], [7.206, 5.068, 14.725], [7.493, 1.018, 7.825], [2.566, 3.434, 12.374], [6.243, 3.745, 14.582], [1.676, 6.366, 6.328], [3.171, 5.054, 10.624], [6.714, 7.752, 15.536], [9.534, 4.847, 11.101], [4.261, 6.503, 5.931], [2.371, 0.732, 11.755], [8.482, 4.695, 15.652], [0.707, 5.04, 6.678], [7.856, 7.186, 12.767], [0.707, 1.94, 7.706], [2.348, 5.222, 14.047], [5.08, 1.998, 7.775], [3.438, 0.625, 14.696], [8.679, 4.715, 21.643], [5.228, 10.197, 19.509], [7.19, 10.331, 17.374], [3.428, 2.128, 22.749], [6.928, 2.129, 22.751], [1.356, 2.929, 15.895], [5.177, 6.077, 23.124], [1.73, 8.744, 17.644], [1.742, 10.169, 19.468], [5.126, 4.949, 19.565], [-0.033, 5.13, 17.43], [8.733, 9.023, 17.937], [-0.076, 8.852, 21.367], [8.68, 3.273, 23.173], [3.427, 8.851, 21.364], [1.594, 4.941, 19.467], [7.232, 2.581, 17.983], [3.432, 6.129, 21.165], [3.366, 10.022, 17.398], [5.439, 8.728, 15.44], [6.922, 8.85, 21.366], [8.672, 9.964, 21.65], [6.926, 6.131, 21.165], [8.673, 0.829, 23.123], [2.92, 7.157, 17.184], [-0.056, 6.416, 19.08], [5.175, 9.967, 21.653], [6.932, 3.601, 21.357], [1.677, 3.27, 23.166], [0.158, 0.999, 19.067], [4.52, 1.836, 17.118], [5.306, 3.566, 18.075], [6.733, 5.041, 17.633], [-0.072, 6.131, 21.164], [5.18, 4.717, 21.642], [5.176, 0.832, 23.13], [-0.076, 7.374, 22.753], [10.02, 2.677, 18.192], [3.426, 7.375, 22.753], [-0.093, 10.302, 17.511], [8.672, 8.519, 23.178], [8.71, 5.018, 19.435], [8.599, 4.071, 17.649], [7.446, 7.688, 16.981], [6.764, 6.494, 19.054], [-0.074, 2.128, 22.747], [1.675, 6.075, 23.12], [3.43, 3.599, 21.355], [1.676, 0.828, 23.12], [-0.076, 0.88, 21.164], [8.522, 7.634, 19.366], [6.791, 0.897, 19.052], [6.922, 7.375, 22.754], [3.447, 4.433, 17.538], [1.469, 3.715, 17.739], [1.675, 9.962, 21.648], [4.769, 0.142, 15.928], [3.404, 6.264, 18.923], [1.459, 8.772, 15.561], [1.944, 2.097, 18.815], [5.126, 2.224, 19.509], [8.7, 10.48, 19.503], [3.434, 0.88, 21.166], [1.676, 8.518, 23.176], [3.586, 0.831, 18.971], [-0.16, 7.785, 17.582], [6.923, 0.881, 21.167], [-0.072, 3.6, 21.353], [5.173, 8.522, 23.182], [1.68, 4.714, 21.642], [8.676, 6.077, 23.122], [5.178, 3.275, 23.168], [3.493, 3.085, 14.802], [6.214, 1.135, 14.863], [4.097, 6.174, 12.664], [0.341, 5.493, 15.049], [5.075, 7.396, 18.945], [3.357, 7.359, 14.887], [1.706, 7.478, 19.33], [8.601, 0.511, 15.561], [9.982, 8.485, 14.941], [0.152, 2.478, 11.878], [1.973, 6.554, 9.319], [10.115, 2.694, 14.766], [1.187, 0.479, 15.217]]}, "run_times": ["melt and quench of 2 cells with the learned potential PET-MAD, 64 runs (157 atoms): 2,708 to 5,599 s each on 4 vCPUs (AMD EPYC, Intel Xeon).", "r²SCAN relaxation, 125 runs (157 atoms): 108 to 845 s each on 16 vCPUs (AMD EPYC, Intel Xeon).", "HSE06 single point, 4 runs (157 atoms): 424 to 968 s each on 16 vCPUs (AMD EPYC, Intel Xeon)."]}